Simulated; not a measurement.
{"formula": "YO", "space_group": "Pmmn", "property": "orbital make-up of the electronic states", "method": {"name": "r²SCAN, with Löwdin's projections of the states", "program": "our DFT code", "known_error": "In our tests on 61 crystals, our DFT code and VASP agreed within 0.05 eV on a centre and 1 point on a share nine times in ten, but another choice of orbitals often changes a share by 10 to 60% of itself, and typically moves a centre by 0.1 eV, or by 0.3 for an early metal's d and 0.7 for a metal's p."}, "notes": ["Our DFT code projects the states on free atoms' orbitals, made orthogonal by Löwdin's method, and our own script averages over energy, so counts and shares are approximate.", "A shell's centre is the mean energy of the middle 80% of its filled states, over all its element's atoms, and its marks are the means around their 10% and 90% points. Its count includes its share of the bonds, so a formally empty shell has one too.", "What a shell has below the lowest energy that is counted, as in the 2s bands of N, O and F, is left out, so its count can be short.", "Energies are from the valence-band top, and states are counted down to −12 eV. A shell may have gaps between its marks, so its centre is a mean and needn't be a level. Weight in a distant band can pull a mark far out, and the centre too.", "The shares of the highest filled and the lowest empty state are means over any states that are degenerate with them. Those within 0.3 eV can differ, since a flatter band nearby can outweigh that state.", "The d shell of Y is wide enough to take in part of the neighbours' states, so its weight in the filled states can be too high.", "The remaining notes are on the crystal's structure and ground state.", "r²SCAN can choose the wrong magnetic order, or give one to a crystal that really has none."], "caution": "Some of these results are doubtful; see the notes after them.", "structure": {"origin_choice": 2, "cell": {"a": 3.771, "b": 11.119, "c": 5.354}, "sites": [["Y", "2a", 0.25, 0.25, 0.224], ["Y", "4e", 0.25, 0.5867, 0.288], ["O", "2b", 0.25, 0.75, 0.0344], ["O", "4e", 0.25, 0.0984, 0.4924]], "relaxed_in": "r²SCAN", "starting_structure": "a calculated one from the Alexandria database"}, "values": {"filled_shells": {"Y 4d": {"electrons_per_atom": 1.5, "centre_eV": -3.97, "lower_mark_eV": -6.3, "upper_mark_eV": -0.6}, "O 2p": {"electrons_per_atom": 4.9, "centre_eV": -5.56, "lower_mark_eV": -6.3, "upper_mark_eV": -4.8}}, "shares_within_0.3_eV_of_the_valence_band_top_percent": {"Y 4d": 46, "O 2p": 16, "the rest": 38}, "shares_within_0.3_eV_of_the_conduction_band_bottom_percent": {"Y 4d": 83, "O 2p": 6, "the rest": 11}, "shares_of_the_highest_filled_state_percent": {"Y 4d": 26, "O 2p": 19, "the rest": 55}, "shares_of_the_lowest_empty_state_percent": {"Y 4d": 78, "O 2p": 7, "the rest": 16}}, "ground_state": {"method": "r²SCAN", "program": "our DFT code", "energy_above_hull_meV_per_atom": 97, "magnetic_order": "antiferromagnetic"}, "notes_on_the_results": {"notes": ["The rest of the states lies in shells that aren't named, such as most elements' outer s, or in no orbital, as between the atoms. At the highest filled state it is so large that the named shells are a poor description. Most metals' empty p shells aren't projected on, so their neighbours' counts and shares take in part of that weight.", "The remaining notes are on the crystal's structure and ground state.", "In r²SCAN, a gap as narrow as this crystal's is often half the real one, or less."]}, "run_times": {"this_property": ["Our DFT code, r²SCAN single point with density of states (12 atoms, 144 k-points, 825-point k-mesh for the density of states, spin-polarised): 47 s on 16 vCPUs (AMD EPYC)."]}}